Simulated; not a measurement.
{"formula": "LiCuSe", "space_group": "Pnma", "property": "electric field gradients and quadrupole couplings", "method": {"name": "r²SCAN", "program": "dft", "known_error": "In our tests on 74 crystals, 83 quadrupole couplings of various elements lay typically 10% from the measured ones, and within 25% four times in five, though small ones can be far off."}, "notes": ["The gradients are for atoms at rest. Vzz is the tensor's principal value of largest size. A coupling is the size of eQVzz/h, for the isotope's tabulated quadrupole moment Q (Stone, IAEA, INDC(NDS)-0833, 2021).", "The remaining notes are on the crystal's structure and ground state.", "r²SCAN puts Cu's and Ag's filled d levels too high, so such a compound's gap is typically 0.6 to 1.1 eV too narrow, and can close."], "values": {"sites": {"Li": {"Vzz_1e21_V_per_m2": -0.031, "asymmetry": 0.43, "isotope": "7Li", "quadrupole_coupling_size_MHz": 0.03, "highest_NQR_line_MHz": 0.015}, "Cu": {"Vzz_1e21_V_per_m2": -0.51, "asymmetry": 0.19, "Vzz_axis": "at 74° to its shortest bond (to Se)", "isotope": "63Cu", "quadrupole_coupling_size_MHz": 2.7, "highest_NQR_line_MHz": 1.36}, "Se": {"Vzz_1e21_V_per_m2": 11.8, "asymmetry": 0.75}}}, "structure": {"cell": {"a": 6.639, "b": 3.892, "c": 7.254}, "sites": [["Li", "4c", 0.038, 0.25, 0.176], ["Cu", "4c", 0.1173, 0.25, 0.5545], ["Se", "4c", 0.2483, 0.25, 0.8767]], "relaxed_in": "r²SCAN", "starting_structure": "a calculated one from the Alexandria database"}, "ground_state": {"method": "r²SCAN", "program": "dft", "energy_above_hull_meV_per_atom": 29, "magnetic_order": "none"}, "notes_on_the_results": {"notes": ["By Löwdin's projections, Cu's d orbitals hold 9.86 electrons, and dxy + dx²−y² − (dxz + dyz)/2 − dz² is +0.01, with z along the axis of Vzz. These counts move charge from anions to cations, so they compare only between sites with like neighbours, and to about 0.03 electron. A positive imbalance makes Vzz more positive, but uneven p orbitals, which aren't counted, often outweigh it."]}, "run_times": {"this_property": ["r²SCAN single point with electric field gradients (12 atoms, 224 k-points): 18 s on 4 vCPUs (Intel Xeon).", "r²SCAN single point (12 atoms, 224 k-points): 25 s on 4 vCPUs (Intel Xeon).", "Together these used 2.9 vCPU-minutes."]}}